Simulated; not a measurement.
{"formula": "RbLaCo2Cl8", "space_group": "R-3", "property": "refractive index and optical absorption", "method": {"name": "r²SCAN+U+rVV10 by independent particles, moved to HSE06's gap, without excitons, local fields, phonons or spin–orbit coupling", "program": "dft", "known_error": "We have no test on magnets, and in our tests on 54 other crystals with direct gaps over 1.2 eV, it missed the refractive index measured below the gap by 3% on average."}, "notes": ["The onsets share the error of HSE06's gap. In our tests on 44 magnetic insulators of 3d metals, HSE06 missed the measured gap, mostly an edge of absorption, by 0.7 eV on average, and was usually too wide.", "Coordinates of k are in the reciprocal axes of the conventional cell.", "The remaining notes are on the crystal's structure and ground state.", "In our tests on five chlorides and bromides, the gap in r²SCAN with a U was up to 1.5 eV too narrow.", "r²SCAN+U+rVV10 can choose the wrong magnetic order, or give one to a crystal that really has none."], "caution": "The crystal's structure or ground state is in some doubt; see the notes after the results.", "structure": {"cell": {"a": 6.455, "c": 27.452}, "sites": [["Rb", "3a", 0, 0, 0], ["La", "3b", 0, 0, 0.5], ["Co", "6c", 0, 0, 0.2553], ["Cl", "6c", 0, 0, 0.3355], ["Cl", "18f", -0.0119, 0.3489, 0.4413]], "relaxed_in": "r²SCAN+U+rVV10 (U = 2.3 eV on Co)", "starting_structure": "a calculated one from the Alexandria database"}, "values": {"refractive_index_at_long_wavelengths": 1.74, "electronic_permittivity": 3.03, "refractive_index_at_589_nm": 1.77, "refractive_index_at_589_nm_by_polarisation": {"across c": 1.76, "along c": 1.79}, "birefringence_at_long_wavelengths": 0.026, "birefringence_at_589_nm": 0.032, "abbe_number": 36, "onset_of_direct_absorption_at_1_per_μm_eV": 4.59, "onset_above_band_gap_eV": 0.22, "onset_of_direct_absorption_at_10_per_μm_eV": 5.5, "direct_absorption_at_589_nm_per_μm": 0, "efficiency_of_an_ideal_solar_cell_0.5_μm_thick_by_direct_absorption_percent": 0.0}, "ground_state": {"method": "r²SCAN+U+rVV10", "program": "dft", "energy_above_hull_meV_per_atom": 94, "magnetic_order": "antiferromagnetic", "kind_of_order_is_decided_in_this_method": false}, "notes_on_the_results": {"notes": ["Every transition is moved up by 1.14 eV, which makes the least direct gap 4.40 eV, as in HSE06. The band gap in HSE06 is 4.37 eV, and without phonons nothing is absorbed between the two.", "The transition across r²SCAN+U+rVV10's least direct gap, at a point near k = (0.67, −0.36, 0.48), is forbidden or nearly so: its Kane energy 2|p|²/m is under 0.01 eV. No transition at that point up to 3.0 eV higher has a mean Kane energy of 1 eV.", "The polarisations' onsets lie close together: their spread, from where one reaches 1 per μm to where all do, is 0.05 eV.", "Up to 11 eV, the mean ε₂, smoothed by 0.1 eV, has peaks of 0.47 at 4.8 eV, 1.1 at 5.8 eV, 2.4 at 7.2 eV and 3.7 at 10.7 eV.", "In a magnet one shift for all transitions is crude, and those within an ion's own shell, which colour many such crystals, are missing. r²SCAN+U+rVV10 misplaces the f levels of La, so the transitions from or to them are unreliable.", "The remaining notes are on the crystal's structure and ground state.", "The magnetic order is undecided, since the lowest states are too close to rank with confidence.", "The gap depends on the order: in r²SCAN+U+rVV10 and on the same k-points, another state, with a net moment of 6.0 μB per formula unit, has a gap that is 0.13 eV narrower."]}, "run_times": {"this_property": ["HSE06 single point with band energies (12 atoms, 25 k-points, bands at 4 k-points, spin-polarised): 60 s on 16 vCPUs (Intel Xeon).", "r²SCAN+U+rVV10 single point with independent-particle optics (12 atoms, 196 k-points, 137 bands, k·p interpolation between the k-points, spin-polarised): 42 s on 16 vCPUs (AMD EPYC).", "r²SCAN+U+rVV10 single point with independent-particle optics (12 atoms, 196 k-points, 1 k-point for the optics, 48 empty bands, spin-polarised): 43 s on 16 vCPUs (AMD EPYC).", "Together these used 39 vCPU-minutes."]}}